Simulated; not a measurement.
{"formula": "NiPd6Sn", "space_group": "P4/mmm", "property": "relaxed structure and formation energy", "method": {"name": "r²SCAN", "program": "dft", "known_error": "On magnetic metals in our tests, it missed measured formation enthalpies by 0.08 eV per atom and volumes by 2% on average. Its competing phases and elements may have used any of our builds. Put on one zero, their energies agreed within 0.13 meV per atom in nine of ten, but about one magnetic run in fifty ended in another state."}, "notes": ["A learned potential took the relaxation's first steps, and DFT finished it. No distortion of lower symmetry was looked for, except any that an order of spins or orbitals brings, so the crystal may be unstable against one.", "The values with spin–orbit coupling rest on a further run, with no atom moved and the spins started along c. All the others leave it out.", "The hull is built from a list of measured and predicted phases of these elements, in the same method. Most of those were relaxed by a learned potential and then loosely by DFT, which in a few left the potential's cell as it was.", "In our tests the cohesive energies of 22 transition metals missed by 0.4 eV per atom on average, and a compound carries its elements' errors in proportion.", "The states at the Fermi level are averaged over about 0.1 eV.", "A label such as Pd1 counts that element's sites, in the structure's order.", "Our list of phases has no other structure of this formula, so none was compared.", "r²SCAN puts grey tin, the reference for Sn, about 0.1 eV per atom too far below white tin, the metal (against the real difference in Mehl et al., arXiv:2010.07168). So a metal's formation energy can be about 0.1 eV too high for each Sn atom, as our fit to measured intermetallics also finds, with a wide scatter. That changes its energy above the hull only where elemental Sn is a competing phase.", "r²SCAN can give a metal moments that are too large, or that the real one lacks, and can choose the wrong order."], "caution": "Some of these results are doubtful; see the notes after them.", "structure": {"cell": {"a": 3.971, "c": 7.659}, "sites": [["Ni", "1a", 0, 0, 0], ["Pd", "1c", 0.5, 0.5, 0], ["Pd", "1d", 0.5, 0.5, 0.5], ["Pd", "4i", 0, 0.5, 0.2402], ["Sn", "1b", 0, 0, 0.5]], "relaxed_in": "r²SCAN", "before_relaxation": {"source": "a calculated one from the Alexandria database", "space_group": "P4/mmm", "cell": {"a": 3.984, "c": 7.815}, "sites": [["Ni", "1a", 0, 0, 0], ["Pd", "1c", 0.5, 0.5, 0], ["Pd", "1d", 0.5, 0.5, 0.5], ["Pd", "4i", 0, 0.5, 0.2403], ["Sn", "1b", 0, 0, 0.5]]}}, "values": {"formation_energy_eV_per_atom": -0.206, "energy_above_hull_meV_per_atom": 64, "cohesive_energy_eV_per_atom": 4.27, "band_gap_eV": 0.0, "states_at_fermi_level_per_eV_per_atom": 0.9, "unenhanced_sommerfeld_coefficient_mJ_per_K2_per_mol_of_atoms": 2.12, "density_g_per_cm3": 11.22, "volume_Å3_per_atom": 15.09, "magnetic_order": "antiferromagnetic", "kind_of_order_is_decided_in_this_method": true, "net_moment_μB_per_formula_unit": 0.0, "formation_energy_with_spin_orbit_eV_per_atom": -0.204, "band_gap_with_spin_orbit_eV": 0.0, "states_at_fermi_level_with_spin_orbit_per_eV_per_atom": 0.89, "dimensions_of_bonding": 3, "is_polar": false, "nearest_neighbours_Å": {"Ni–Pd": 2.71, "Pd–Pd": 2.71, "Pd–Sn": 2.81}, "neighbours": {"Ni": "12 Pd (8 at 2.71 and 4 at 2.81 Å) [cuboctahedron]", "Pd1": "8 Pd at 2.71 Å and 4 Ni at 2.81 Å [cuboctahedron]", "Pd2": "4 Sn at 2.81 Å and 8 Pd at 2.81 Å [cuboctahedron]", "Pd3": "2 Ni at 2.71 Å, 8 Pd (2 at 2.71 and 6 at 2.81 Å) and 2 Sn at 2.81 Å [cuboctahedron]", "Sn": "12 Pd at 2.81 Å [cuboctahedron]"}, "shortest_distances_of_other_pairs_Å": {"Ni–Sn": 3.83, "Ni–Ni": 3.97, "Sn–Sn": 3.97}, "lowest_mixture_of_other_formulas": [{"formula": "Pd13Sn2", "space_group": "P-1", "share_of_atoms": 0.625, "formation_energy_eV_per_atom": -0.291, "structure_is_from": "OQMD"}, {"formula": "Pd5Sn", "space_group": "Cmme", "share_of_atoms": 0.25, "formation_energy_eV_per_atom": -0.353, "structure_is_by_analogy": true}, {"formula": "Ni", "share_of_atoms": 0.125}], "energy_above_that_mixture_meV_per_atom": 64}, "notes_on_the_results": {"notes": ["The formation energy is relative to ferromagnetic fcc Ni, fcc Pd (ferromagnetic in r²SCAN, unlike the real metal; the moments lower that metal by about 10 meV per Pd atom) and grey Sn.", "In its magnetic order, a distortion strains the crystal by up to 0.5% and shifts atoms by up to 0.02 Å, which is averaged out in the structure that is given."]}, "run_times": {"relaxation_and_ground_state": ["The learned potential PET-OMat, first guess at the structure, which DFT may not use (8 atoms): 9 s on 4 vCPUs (AMD EPYC).", "r²SCAN single point, 2 runs (8 atoms): 10 s (384 k-points, light settings) and 19 s (64 k-points, spin-polarised) on 4 vCPUs (AMD EPYC).", "r²SCAN single point, 5 runs (16 atoms, spin-polarised): from 17 s (192 k-points, light settings) to 57 s (400 k-points) on 16 vCPUs (AMD EPYC), summing to 2.4 min.", "r²SCAN relaxation, 2 runs (8 atoms, spin-polarised, 6 steps): 69 s (294 k-points) and 1.8 min (810 k-points) on 16 vCPUs (AMD EPYC).", "r²SCAN single point, 8 runs (spin-polarised): from 39 s (16 atoms, 200 k-points, light settings) to 2.3 min (8 atoms, 810 k-points) on 4 vCPUs (AMD EPYC), summing to 9.3 min.", "r²SCAN relaxation, 2 runs (16 atoms, spin-polarised, 5 steps): 41 s (160 k-points) and 65 s (400 k-points) on 16 vCPUs (AMD EPYC).", "r²SCAN single point with band energies (16 atoms, 400 k-points, bands at 190 k-points, spin-polarised): 94 s on 16 vCPUs (AMD EPYC).", "r²SCAN single point with density of states (16 atoms, 72 k-points, 576-point k-mesh for the density of states, spin-polarised): 26 s on 16 vCPUs (AMD EPYC).", "r²SCAN+SOC single point with density of states (16 atoms, 72 k-points, 576-point k-mesh for the density of states): 2.0 min on 16 vCPUs (AMD EPYC).", "Together these used 3.6 vCPU-hours."]}}